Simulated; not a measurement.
{"material": "LiSnS2", "space_group": "R-3m (166)", "method": "Plane-wave PAW DFT in our DFT code, on a perfect, fully ordered crystal, which may really be disordered, or stable only at another pressure or temperature. The main method, r²SCAN, relaxed it at 0 K within its space group, and searched its primitive cell for a lower electronic or magnetic state. Its Fermi surface is in r²SCAN, PBEsol, LAK (the meta-GGA of Lebeda, Aschebrock and Kümmel), HSE06 and r²SCAN with spin–orbit coupling, all from that structure and any moments, with no further search. Spin–orbit coupling is left out unless it's named. The interpolated bands were cut into sheets at a row of energies, for a thermal mean at 295 K, and Chambers's formula was summed over the electrons' semiclassical orbits on them, without magnetic breakdown. Except in any section on phonons, the scattering isn't calculated. Every state is assumed to have either the same mean free path λ or the same relaxation time, whose size then cancels from the weak-field Hall coefficient.", "definitions": "The Hall tensor R is that of E = (R B) × J, and is negative for electrons. Its mean is a third of its trace. The Hall density is 1/|eR|, from that mean, and counts the carriers only for a single round pocket. ρλ is the resistivity times an equal path, and its mean is that of the mean conductivity. The Hall mobility is the size of the mean R over the mean resistivity, so in an anisotropic metal it mixes directions. It's left out where the anisotropy is extreme, or puts it above the mobility for every choice of axes. The ballistic conductance is per area of the named plane. x lies along a, y in the plane of a and b, and z at right angles to both.", "tests": "Our tests, as shares of a Hall tensor's largest component (or of 0.5e-10 m³/C, if that is more), for assumed scattering: in the main method, finer meshes and sheets moved about 4,000 metals' tensors at 0 K by a median 0.3%, about one in 100 by over 10%, and the worst by 56%. Our own sum over the triangles stands in for the orbits where the usual sheets failed, where ρλ differs over tenfold between directions, or where the tensors at 0 and 295 K lie very far apart. In PBEsol, VASP with BoltzTraP2 repeated 131 cells of up to 8 atoms within a median 2.5% for equal paths and 5% for equal times, though a tenth were over about 20% off, and the worst 73%. The finer settings moved the mean transverse magnetoresistance at 100 T nm by a median 0.3% of itself and up to 20%, where it's over 0.001%. HSE06's k-mesh is twice as coarse as the others', and neither it nor the phonons' meshes were tested.", "lab_check": "Our Hall coefficients missed their lab check, which was fixed beforehand for equal paths. In 15 nonmagnetic compounds at room temperature, two of them silicides and none an aluminide, the main method's differed from the measured ones by a median 59%, with one sign wrong, and 5 of 14 elements' signs were wrong too. For equal times the compounds' differed by 57%, with no sign wrong. With the phonons' own scattering they differed by 39%, with no sign wrong, in the 14 that gave a value. Most of the measurements are of films or were read off figures, and three doubtful ones were left out. Other studies of three of our worst misses, which we looked for only afterwards, differ from those used by up to tenfold and lie nearer to ours, so these figures may overstate our errors up to twofold.", "doubts": ["Some of these results are doubtful; see the notes after them."], "with_the_phonons'_scattering": {"method": "The linearised Boltzmann equation was solved at 295 K, at each functional's own 0 K lattice and without spin–orbit coupling, with harmonic phonons and their couplings from density-functional perturbation theory. It leaves out thermal expansion, anharmonicity, defects and all other scattering. The mean free path is ρλ over the resistivity, averaged over three axes.", "no_result": {"r²SCAN": "Its harmonic phonons have imaginary modes, of up to 18i meV, beside which the scattering has no converged value.", "PBEsol": "Its harmonic phonons have imaginary modes, of up to 10i meV, beside which the scattering has no converged value.", "RPBE": "Its harmonic phonons have imaginary modes, of up to 18i meV, beside which the scattering has no converged value."}}, "Hall_coefficient_at_295_K_for_assumed_scattering_1e-10_m3_C": {"r²SCAN": {"equal_mean_free_paths": {"field along a": 1.59, "field along c": -3.11, "mean": 0.022}, "equal_relaxation_times": {"field along a": 0.972, "field along c": -3.61, "mean": -0.555}}, "PBEsol": {"equal_mean_free_paths": {"field along a": 1.39, "field along c": -3.33, "mean": -0.185}, "equal_relaxation_times": {"field along a": 0.874, "field along c": -3.78, "mean": -0.678}}, "LAK": {"equal_mean_free_paths": {"field along a": 1.84, "field along c": -2.82, "mean": 0.29}, "equal_relaxation_times": {"field along a": 1.21, "field along c": -3.25, "mean": -0.276}}, "HSE06": {"equal_mean_free_paths": {"field along a": 1.78, "field along c": -2.99, "mean": 0.193}, "equal_relaxation_times": {"field along a": 1.09, "field along c": -3.51, "mean": -0.44}}, "r²SCAN with spin–orbit coupling": {"equal_mean_free_paths": {"field along a": 1.59, "field along c": -3.11, "mean": 0.021}, "equal_relaxation_times": {"field along a": 0.975, "field along c": -3.61, "mean": -0.554}}}, "its_mean_for_equal_paths": {"sign": "The methods disagree on its sign.", "range_across_methods_1e-10_m3_C": 0.475, "as_percent_of_their_mean_size": 330.0, "equal_times_give_the_opposite_sign_in": ["LAK", "HSE06"]}, "by_band_in_r²SCAN_for_equal_paths": {"about": "The bands near the Fermi level, upwards in energy, but for those with next to no part. Two that a screw axis sticks together on a face of the zone count as one.", "bands": [{"percent_of_the_conductivity": 100.0, "part_of_the_mean_Hall_coefficient_1e-10_m3_C": 0.022}]}, "magnetoresistance": {"about": "The rise of the resistivity in a field, in % and to no finer than 0.001, for equal paths. It depends only on the field times the path. A mean is over fields and currents along x, y and z. These values have no lab check.", "transverse_mean": {"r²SCAN": {"100 T nm": 0.25, "1000 T nm": 17.0}, "PBEsol": {"100 T nm": 0.25, "1000 T nm": 17.0}, "LAK": {"100 T nm": 0.25, "1000 T nm": 17.0}, "HSE06": {"100 T nm": 0.25, "1000 T nm": 17.0}, "r²SCAN with spin–orbit coupling": {"100 T nm": 0.25, "1000 T nm": 17.0}}, "longitudinal_mean": {"r²SCAN": {"100 T nm": 0.2, "1000 T nm": 13.0}, "PBEsol": {"100 T nm": 0.19, "1000 T nm": 13.0}, "LAK": {"100 T nm": 0.2, "1000 T nm": 13.0}, "HSE06": {"100 T nm": 0.2, "1000 T nm": 13.0}, "r²SCAN with spin–orbit coupling": {"100 T nm": 0.2, "1000 T nm": 13.0}}, "in_r²SCAN_at_100_T_nm": {"field along x": {"current along x": 0.19, "current along y": 0.22, "current along z": 0.29}, "field along y": {"current along x": 0.22, "current along y": 0.19, "current along z": 0.29}, "field along z": {"current along x": 0.25, "current along y": 0.25, "current along z": 0.21}}}, "Fermi_surface": {"r²SCAN": {"rho_lambda_1e-16_ohm_m2": {"along a": 19.1, "along c": 23.7, "mean": 20.4}, "mean_speed_1e5_m_s": 5.2, "ballistic_conductance_1e15_S_m2": {"(0001)": 0.346, "(10-10)": 0.386, "(11-20)": 0.385, "(10-11)": 0.38}}, "PBEsol": {"rho_lambda_1e-16_ohm_m2": {"along a": 18.6, "along c": 22.9, "mean": 19.8}, "mean_speed_1e5_m_s": 5.32, "ballistic_conductance_1e15_S_m2": {"(0001)": 0.356, "(10-10)": 0.397, "(11-20)": 0.395, "(10-11)": 0.39}}, "LAK": {"rho_lambda_1e-16_ohm_m2": {"along a": 19.6, "along c": 24.5, "mean": 21.0}, "mean_speed_1e5_m_s": 4.97, "ballistic_conductance_1e15_S_m2": {"(0001)": 0.336, "(10-10)": 0.376, "(11-20)": 0.374, "(10-11)": 0.37}}, "HSE06": {"rho_lambda_1e-16_ohm_m2": {"along a": 19.3, "along c": 24.4, "mean": 20.7}, "mean_speed_1e5_m_s": 5.79, "ballistic_conductance_1e15_S_m2": {"(0001)": 0.338, "(10-10)": 0.381, "(11-20)": 0.38, "(10-11)": 0.376}}, "r²SCAN with spin–orbit coupling": {"rho_lambda_1e-16_ohm_m2": {"along a": 19.1, "along c": 23.6, "mean": 20.4}, "mean_speed_1e5_m_s": 5.19, "ballistic_conductance_1e15_S_m2": {"(0001)": 0.347, "(10-10)": 0.386, "(11-20)": 0.385, "(10-11)": 0.38}}}, "at_0_K": {"Hall_coefficient_1e-10_m3_C": {"r²SCAN": {"equal_mean_free_paths": {"field along a": 1.58, "field along c": -3.1, "mean": 0.02}, "equal_relaxation_times": {"field along a": 0.994, "field along c": -3.6, "mean": -0.538}}}, "largest_change_of_a_component_with_finer_meshes_and_sheets_in_r²SCAN": {"equal_mean_free_paths": {"1e-10_m3_C": 0.001, "percent_of_the_largest_component": 0.0}, "equal_relaxation_times": {"1e-10_m3_C": 0.002, "percent_of_the_largest_component": 0.1}}}, "copper_calculated_likewise": {"Hall_coefficient_at_295_K_1e-10_m3_C": {"with_the_phonons'_scattering": {"r²SCAN": -0.399, "PBEsol": -0.389, "RPBE": -0.477}, "equal_mean_free_paths": {"r²SCAN": -0.357, "PBEsol": -0.358, "LAK": -0.35, "HSE06": -0.375}, "equal_relaxation_times": {"r²SCAN": -0.452, "PBEsol": -0.453, "LAK": -0.444, "HSE06": -0.472}}, "transverse_magnetoresistance_at_100_T_nm_percent": {"r²SCAN": 0.027, "PBEsol": 0.027, "LAK": 0.027, "HSE06": 0.028}}, "structure_in_r²SCAN": {"conventional_cell": {"lengths_A": [3.7874, 3.7874, 18.7954], "angles_deg": [90.0, 90.0, 120.0]}, "primitive_vectors_A": [[1.8937, 1.0933, 6.2651], [-1.8937, 1.0933, 6.2651], [0.0, -2.1866, 6.2651]], "fractional_sites": [["Li", 0.0, 0.0, 0.0], ["Sn", 0.5, 0.5, 0.5], ["S", 0.2521, 0.2521, 0.2521], ["S", 0.7479, 0.7479, 0.7479]]}, "notes_on_the_results": {"doubts": ["Its lattice has imaginary harmonic phonons at 295 K in r²SCAN, PBEsol and RPBE, of up to 18i meV. Whether the real crystal keeps this structure wasn't calculated. In r²SCAN and RPBE the program warned that its phonons hadn't converged with their meshes.", "The mean Hall coefficient's sign depends on the scattering: r²SCAN's for equal paths is the opposite of that for equal times, and so may be wrong."]}, "run_times": ["r²SCAN relaxation of the crystal, with a search for lower electronic states, in our DFT code (4 atoms): 145 s on 32 vCPUs (AMD EPYC).", "r²SCAN Fermi sheets at 295 K, with their orbits in a magnetic field, in our DFT code (4 atoms): 22 s on 16 vCPUs (Intel Xeon).", "r²SCAN Fermi sheets at 0 K, with their orbits in a magnetic field, in our DFT code, 2 runs (4 atoms): 19 to 20 s each on 16 vCPUs (AMD EPYC, Intel Xeon).", "PBEsol Fermi sheets at 295 K, with their orbits in a magnetic field, in our DFT code (4 atoms): 16 s on 16 vCPUs (AMD EPYC).", "LAK Fermi sheets at 295 K, with their orbits in a magnetic field, in our DFT code (4 atoms): 78 s on 16 vCPUs (Intel Xeon).", "HSE06 Fermi sheets at 295 K, with their orbits in a magnetic field, in our DFT code (4 atoms): 52 s on 16 vCPUs (Intel Xeon).", "r²SCAN with spin–orbit coupling Fermi sheets at 295 K, with their orbits in a magnetic field, in our DFT code (4 atoms): 39 s on 16 vCPUs (AMD EPYC).", "r²SCAN phonons and their Hall coefficient, in our DFT code (4 atoms): 2,085 s on 32 vCPUs (Intel Xeon).", "PBEsol relaxation of the crystal, with a search for lower electronic states, in our DFT code (4 atoms): 258 s on 32 vCPUs (Intel Xeon).", "PBEsol phonons and their Hall coefficient, in our DFT code (4 atoms): 1,156 s on 32 vCPUs (Intel Xeon).", "RPBE relaxation of the crystal, with a search for lower electronic states, in our DFT code (4 atoms): 59 s on 32 vCPUs (Intel Xeon).", "RPBE phonons and their Hall coefficient, in our DFT code (4 atoms): 1,231 s on 32 vCPUs (AMD EPYC)."]}